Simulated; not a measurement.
{"series": "XPS lines: A vacancy of N, in a stack of monoclinic ZrO₂(010) between TiN(001) electrodes with 5.5 more O per nm², by its depth", "what_changes": "its depth. The atom with the hole differs too, as each member says", "about": "These values are gathered from the members' own records, and the series may have further members that aren't given here. A pair of members is compared in the methods that have both. The methods disagree on it if two put it in opposite orders, each by more than any stated margin, and it's otherwise too close to tell if one is within that margin. Signs are counted likewise. A percentage is null where the mean size is within the margin. Agreement between methods doesn't show that they're right.", "quantities": [{"quantity": "the change that the defect makes in an atom's Ti 2p binding energy, in eV", "methods_and_checks": ["XPS binding energies by ΔSCF in VASP 6.6.1, with plane waves to 420 eV and PAW potentials, in the meta-GGA r²SCAN, the meta-GGA LAK and the GGA PBEsol, each self-consistent. A binding energy is the total energy with one core electron taken from one atom, less the ground state's, with the atoms held. The valence electrons relax about the hole. The hole is spherical and has no spin, and the other core electrons are frozen, so there are no multiplets, spin–orbit splittings, satellites or widths. The structures were relaxed beforehand in our DFT code's r²SCAN. The runs have the one k-point (¼, ¼, 0), 0.2 eV of Gaussian smearing and no spin. The electron goes to the Fermi level, so the cell stays neutral. The hole's periodic images are removed by this study's own model of a Gaussian charge between grounded plates, with the oxide's calculated optical permittivity. The metal's electrons screen the hole, partly on its own atom, whose gain is counted in the bands within about 1 eV of the Fermi level. Holes are made only in the metal and within about 5.5 Å of it, since in so small a cell a further one and its images can pull the oxide's conduction band down to the Fermi level. The defect has the lowest form that a search found near its site, from starts that were built by rule or proposed by learned potentials. It's named as it was built, and its bonds show what it became. Only a few of the added and near atoms have a hole. Most near ones were picked for a bond to an added atom or for the largest change of their potential in our DFT code, so they aren't typical. The Fermi level sets its charge. Its own images are removed by that model too, with the static permittivity and a charge that is fitted to the far atoms' levels. Each binding energy is calculated as a difference from the same line in a gas, and put on an absolute scale by the measured Ti 2p₃/₂ at 465.4 eV in TiCl₄ (as given in Kahk, Faraday Discuss., 236, 364, 2022). A shift uses no measured value. Against measurements, this study's HSE06 values (r²SCAN's at metals) were off on average by 0.32 eV (28.4%) in 55 shifts of atoms at interfaces or defects (with the right sign in 50 of the 51 of 0.3 eV or more), 0.33 eV (12.1%) in 16 shifts between layers (with the right sign in 16 of the 16 of 0.3 eV or more) and 0.42 eV (42% of a typical shift of 1 eV) in 38 lines counted from another element's or from a metal's Fermi level. Our marks are 25% with nine right signs in ten for each of the first two groups, and 0.5 eV for the third. By those, the first misses. Without GeO₂'s values, whose miss led us to change Ge's PAW file, the first group was 0.29 eV (26.6%) off, and the first misses. 49 more measured values have no calculated one. A measured peak's assignment to a bonding is itself often inferred, and some were measured on another shell, as Ga's and Ge's 3d. As a test of the frozen core, HSE06's shifts between gas molecules were set against all-electron ΔSCF in PySCF: Ti 2p was, in one shift, 0.29 eV (7%) too large. Each value is one atom's, in one small model, and atoms of one bonding differ by a few tenths of an eV in a glass. The core is frozen but for the hole."], "members": [{"member": "a vacancy of N (built at N53), 4.3 Å into the electrode from the electrode's outer plane at interface 1: Ti65, 2.2 Å from the defect's centre, with bonds to five N", "r²SCAN": -0.26, "LAK": -0.25, "PBEsol": -0.28}, {"member": "a vacancy of N (built at N100), in the electrode's outer plane at interface 1: Ti103, 2.2 Å from the defect's centre, with bonds to four N and two O", "note": "With the defect, O292 lies 2.9 Å from its own site in the clean stack; O292 has moved onto the site of N100; 7 bonds beyond the defect's own atoms have formed or broken, so the changes include a rearrangement of the stack.", "r²SCAN": -0.53, "LAK": -0.56, "PBEsol": -0.48}, {"member": "a vacancy of N (built at N100), in the electrode's outer plane at interface 1: Ti104, 2.4 Å from the defect's centre, with bonds to four N and three O", "note": "With the defect, O292 lies 2.9 Å from its own site in the clean stack; O292 has moved onto the site of N100; 7 bonds beyond the defect's own atoms have formed or broken, so the changes include a rearrangement of the stack.", "r²SCAN": -0.03, "LAK": -0.04, "PBEsol": -0.01}], "agreement": {"margin": 0.1, "all methods": {"on_each_member's_sign": {"agree": 2, "disagree": 0, "too_close_to_tell": 1}, "on_each_pair's_order": {"agree": 3, "disagree": 0}}, "LAK against r²SCAN": {"on_each_member's_sign": {"agree": 2, "disagree": 0, "too_close_to_tell": 1}, "on_each_pair's_order": {"agree": 3, "disagree": 0}, "mean_difference": -0.01, "mean_absolute_difference_as_percent_of_the_mean_size": 6.1, "mean_absolute_difference_in_changes_between_members_as_percent_of_their_mean_size": 8.0}, "PBEsol against r²SCAN": {"on_each_member's_sign": {"agree": 2, "disagree": 0, "too_close_to_tell": 1}, "on_each_pair's_order": {"agree": 3, "disagree": 0}, "mean_difference": 0.0167, "mean_absolute_difference_as_percent_of_the_mean_size": 11.0, "mean_absolute_difference_in_changes_between_members_as_percent_of_their_mean_size": 14.0}}}]}